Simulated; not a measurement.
{"formula": "Ag7PaSe6", "space_group": "R3", "property": "Bader charges", "method": {"name": "r²SCAN, with Bader's analysis of the density", "program": "our DFT code", "known_error": "In our tests on over 100 crystals, our DFT code's and VASP's mean charges of an element differed by 0.01 e in the median, and by about 0.3 e at most, in perchlorates, where our DFT code's match a calculation with all the electrons."}, "notes": ["A Bader charge is not an oxidation state: in a salt it's usually smaller, and in an alloy it also counts how the atoms share the space.", "Our own script averages the atoms' charges, and gives any maximum of the density on a bond between two like atoms of a non-metal or metalloid to those atoms.", "The values leave out spin–orbit coupling.", "The remaining notes are on the crystal's structure and ground state.", "Few compounds of Pa have been made, so a missing competing phase is likelier than usual.", "r²SCAN puts Cu's and Ag's filled d levels too high, so such a compound's gap is typically 0.6 to 1.1 eV too narrow, and can close."], "structure": {"cell": {"a": 7.481, "c": 20.793}, "sites": [["Ag", "3a", 0, 0, 0], ["Ag", "9b", -0.0002, 0.3742, 0.2389], ["Ag", "9b", -0.0015, 0.7446, 0.3069], ["Pa", "3a", 0, 0, 0.448], ["Se", "9b", 0.0032, 0.6462, 0.8487], ["Se", "9b", 0.0076, 0.3286, 0.3768]], "relaxed_in": "r²SCAN", "starting_structure": "a calculated one from the Alexandria database"}, "values": {"mean_charges_e": {"Ag": 0.26, "Pa": 2.1, "Se": -0.66}, "mean_basin_volumes_Å3": {"Ag": 19.6, "Pa": 19.9, "Se": 29.6}}, "ground_state": {"method": "r²SCAN", "program": "our DFT code", "energy_above_hull_meV_per_atom": 0, "magnetic_order": "none"}, "run_times": {"this_property": ["Our DFT code, r²SCAN single point with Bader charges (14 atoms, 5×5×5 k-mesh): 39 s on 4 vCPUs (AMD EPYC)."]}}